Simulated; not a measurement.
{"formula": "Ba2ThHfO6", "space_group": "I4/m", "property": "Bader charges", "method": {"name": "r²SCAN, with Bader's analysis of the density", "program": "our DFT code", "known_error": "In our tests on over 100 crystals, our DFT code's and VASP's mean charges of an element differed by 0.01 e in the median, and by about 0.3 e at most, in perchlorates, where our DFT code's match a calculation with all the electrons."}, "notes": ["A Bader charge is not an oxidation state: in a salt it's usually smaller, and in an alloy it also counts how the atoms share the space.", "Our own script averages the atoms' charges, and gives any maximum of the density on a bond between two like atoms of a non-metal or metalloid to those atoms.", "The values leave out spin–orbit coupling.", "The remaining notes are on the crystal's structure and ground state.", "The gap in r²SCAN is typically 20 to 30% too narrow, by our tests.", "With spin–orbit coupling a gap in r²SCAN is usually too narrow, so it needn't be nearer the real one than the gap without."], "structure": {"cell": {"a": 6.11, "c": 8.79}, "sites": [["Ba", "4d", 0, 0.5, 0.25], ["Th", "2a", 0, 0, 0], ["Hf", "2b", 0, 0, 0.5], ["O", "4e", 0, 0, 0.2614], ["O", "8h", 0.2124, 0.3123, 0]], "relaxed_in": "r²SCAN", "starting_structure": "a calculated one from the Alexandria database"}, "values": {"mean_charges_e": {"Ba": 1.57, "Th": 2.67, "Hf": 2.69, "O": -1.42}, "mean_basin_volumes_Å3": {"Ba": 23.8, "Th": 17.3, "Hf": 9.9, "O": 14.9}}, "ground_state": {"method": "r²SCAN", "program": "our DFT code", "energy_above_hull_meV_per_atom": 39, "magnetic_order": "none"}, "run_times": {"this_property": ["Our DFT code, r²SCAN single point with Bader charges (10 atoms, 6×6×6 k-mesh): 16 s on 4 vCPUs (Intel Xeon)."]}}